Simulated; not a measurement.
{"formula": "Ir6Be5Si", "space_group": "Immm", "property": "band gap", "method": {"name": "HSE06, without phonons or spin–orbit coupling", "program": "dft", "known_error": "In our tests HSE06 closed several narrow gaps, of up to 0.3 eV, and an optical one of 0.75 eV. A zero can also be false where the real crystal has a lower symmetry."}, "structure": {"cell": {"a": 3.984, "b": 5.624, "c": 11.926}, "sites": [["Ir", "4g", 0, 0.2464, 0], ["Ir", "8l", 0, 0.2519, 0.3323], ["Be", "2b", 0, 0.5, 0.5], ["Be", "4i", 0, 0, 0.1679], ["Be", "4j", 0.5, 0, 0.3328], ["Si", "2c", 0.5, 0.5, 0]], "relaxed_in": "r²SCAN", "starting_structure": "a calculated one from the Alexandria database"}, "values": {"band_gap_eV": 0.0, "band_gap_with_spin_orbit_eV": null}, "ground_state": {"method": "r²SCAN", "program": "dft", "energy_above_hull_meV_per_atom": 0, "band_gap_eV": 0.0, "band_gap_with_spin_orbit_eV": 0.0, "magnetic_order": "none"}, "notes_on_the_results": {"notes": ["HSE06 with spin–orbit coupling wasn't run, since so plain a metal would have no gap with it either."]}, "run_times": {"this_property": ["HSE06 single point with band energies (12 atoms, 135 k-points, bands at 9 k-points): 35 s on 16 vCPUs (Intel Xeon)."]}}